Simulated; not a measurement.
{"formula": "Al2BiP", "space_group": "I-42d", "property": "infrared spectrum", "method": {"name": "r²SCAN+rVV10, from the harmonic vibrations at Γ and the Born charges, with the response to a field in r²SCAN", "program": "dft", "known_error": "In our tests of r²SCAN on 200 measured infrared and Raman lines of 41 crystals, half of the frequencies were within 1.6% and nine in ten within 7%, soft ones worst, but no intensity was compared with a measurement."}, "notes": ["By symmetry, the optical modes are A1 + 3B1, seen in Raman spectra alone; 3B2 + 6E, seen in both Raman and infrared spectra; and 2A2, seen in neither.", "Only a few kinds of bond are examined in naming a mode's motion, so it may also stretch others.", "The lines are at their harmonic, transverse frequencies. Stability away from Γ wasn't calculated. Intensities are areas, averaged over directions and for a mole of the formula as it's written. A relative one has the largest as 100, and is null where symmetry forbids the line. Brackets give the direction of the field that is absorbed. Only the main shares of the kinetic energy are given.", "The values leave out spin–orbit coupling.", "The remaining notes are on the crystal's structure and ground state.", "Without spin–orbit coupling, the gap in r²SCAN+rVV10 of a compound of Pb, Bi or Po can be far wider than the real one, as it is in PbTe and Bi₂Te₃.", "With spin–orbit coupling a gap in r²SCAN+rVV10 is usually too narrow, so it needn't be nearer the real one than the gap without."], "structure": {"cell": {"a": 5.901, "c": 11.65}, "sites": [["Al", "8d", 0.297, 0.25, 0.125], ["Bi", "4a", 0, 0, 0], ["P", "4b", 0, 0, 0.5]], "relaxed_in": "r²SCAN+rVV10", "starting_structure": "a calculated one from the Alexandria database"}, "values": {"infrared_active_lines": 9, "strongest_line_cm-1": 413, "its_intensity_km_per_mol": 716, "total_intensity_km_per_mol": 1721, "highest_polar_longitudinal_frequency_cm-1": 445, "lines": [{"frequency_cm-1": 64, "symmetry": "E (⊥ c)", "relative_intensity": 0, "raman_active": true, "kinetic_energy": "Bi 85%"}, {"frequency_cm-1": 83, "symmetry": "B1", "relative_intensity": null, "raman_active": true, "kinetic_energy": "Bi 92%"}, {"frequency_cm-1": 120, "symmetry": "B2 (∥ c)", "relative_intensity": 0, "raman_active": true, "kinetic_energy": "P 40%, Al 39%, Bi 21%"}, {"frequency_cm-1": 133, "symmetry": "E (⊥ c)", "relative_intensity": 0, "raman_active": true, "kinetic_energy": "Al 46%, P 41%"}, {"frequency_cm-1": 211, "symmetry": "E (⊥ c)", "relative_intensity": 1, "raman_active": true, "kinetic_energy": "P 44%, Al 40%, Bi 16%"}, {"frequency_cm-1": 250, "symmetry": "B1", "relative_intensity": null, "raman_active": true, "kinetic_energy": "Al 56%, P 37%"}, {"frequency_cm-1": 272, "symmetry": "E (⊥ c)", "relative_intensity": 10, "raman_active": true, "kinetic_energy": "Al 86%"}, {"frequency_cm-1": 294, "symmetry": "B2 (∥ c)", "relative_intensity": 16, "raman_active": true, "kinetic_energy": "Al 92%"}, {"frequency_cm-1": 308, "symmetry": "A1", "relative_intensity": null, "raman_active": true, "kinetic_energy": "Al 100%"}, {"frequency_cm-1": 312, "symmetry": "A2", "relative_intensity": null, "raman_active": false, "kinetic_energy": "Al 100%"}, {"frequency_cm-1": 364, "symmetry": "E (⊥ c)", "relative_intensity": 51, "raman_active": true, "kinetic_energy": "P 51%, Al 47%", "motion": "stretches Al–P"}, {"frequency_cm-1": 368, "symmetry": "B1", "relative_intensity": null, "raman_active": true, "kinetic_energy": "P 62%, Al 38%", "motion": "stretches Al–P"}, {"frequency_cm-1": 376, "symmetry": "A2", "relative_intensity": null, "raman_active": false, "kinetic_energy": "Al 100%", "motion": "stretches Al–P"}, {"frequency_cm-1": 413, "symmetry": "E (⊥ c)", "relative_intensity": 100, "raman_active": true, "kinetic_energy": "P 51%, Al 49%", "motion": "stretches Al–P"}, {"frequency_cm-1": 420, "symmetry": "B2 (∥ c)", "relative_intensity": 61, "raman_active": true, "kinetic_energy": "Al 51%, P 49%", "motion": "stretches Al–P"}]}, "ground_state": {"method": "r²SCAN+rVV10", "program": "dft", "energy_above_hull_meV_per_atom": 66, "magnetic_order": "none"}, "notes_on_the_results": {"notes": ["The Born charges, as means over directions and each element's atoms, are 2.07 for Al, −1.29 for Bi and −2.85 for P."]}, "run_times": {"this_property": ["r²SCAN+rVV10 finite-difference Γ-point phonons with their ground state (8 atoms, 147 k-points): 33 s on 16 vCPUs (Intel Xeon).", "r²SCAN DFPT permittivity and Born charges with their ground state (8 atoms, 147 k-points, 9×9×9 k-mesh for the density and further k-points of its own for the field's response): 3.2 min on 4 vCPUs (Intel Xeon Platinum 8259CL).", "Together these used 22 vCPU-minutes."]}}